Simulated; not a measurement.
{"formula": "CaHfIr2Al", "space_group": "I-4m2", "property": "orbital make-up of the electronic states", "method": {"name": "r²SCAN, with Löwdin's projections of the states", "program": "our DFT code", "known_error": "In our tests on 61 crystals, our DFT code and VASP agreed within 0.05 eV on a centre and 1 point on a share nine times in ten, but another choice of orbitals often changes a share by 10 to 60% of itself, and typically moves a centre by 0.1 eV, or by 0.3 for an early metal's d and 0.7 for a metal's p."}, "notes": ["Our DFT code projects the states on free atoms' orbitals, made orthogonal by Löwdin's method, and our own script averages over energy, so counts and shares are approximate.", "A shell's centre is the mean energy of the middle 80% of its filled states, over all its element's atoms, and its marks are the means around their 10% and 90% points. Its count includes its share of the bonds, so a formally empty shell has one too.", "Energies are from the Fermi level, and states are counted down to −12 eV, or −17 for Hf 5d and Al 3p. A shell may have gaps between its marks, so its centre is a mean and needn't be a level. Weight in a distant band can pull a mark far out, and the centre too.", "Densities of states are of both spins, and are converged to about 5%, except beside narrow peaks and in dips. Those at the Fermi level are averaged over about 0.1 eV, so beside a steep edge they take in its tail.", "The rest of the states lies in shells that aren't named, such as most elements' outer s, or in no orbital, as between the atoms. Most metals' empty p shells aren't projected on, so their neighbours' counts and shares take in part of that weight.", "The empty d shell of Ca is projected on for the shares, and not for the counts.", "The d shell of Ca is wide enough to take in part of the neighbours' states, so its weight at the Fermi level can be too high.", "These states are calculated without spin–orbit coupling, which would split Hf 5d and Ir 5d."], "structure": {"cell": {"a": 4.192, "c": 11.362}, "sites": [["Ca", "2a", 0, 0, 0], ["Hf", "2c", 0, 0.5, 0.25], ["Ir", "4e", 0, 0, 0.3872], ["Al", "2d", 0, 0.5, 0.75]], "relaxed_in": "r²SCAN", "starting_structure": "a calculated one from the Alexandria database"}, "values": {"filled_shells": {"Hf 5d": {"electrons_per_atom": 3.0, "centre_eV": -2.86, "lower_mark_eV": -5.0, "upper_mark_eV": -0.5}, "Ir 5d": {"electrons_per_atom": 8.2, "centre_eV": -2.92, "lower_mark_eV": -4.3, "upper_mark_eV": -1.6}, "Al 3p": {"electrons_per_atom": 2.2, "centre_eV": -3.46, "lower_mark_eV": -5.6, "upper_mark_eV": -1.0}}, "states_at_the_fermi_level_per_eV_per_atom": 0.45, "mean_states_per_eV_per_atom_in_ranges_from_the_fermi_level": {"−1.5 to 0 eV": 0.41, "−0.3 to 0 eV": 0.5, "0 to 0.3 eV": 0.45, "0 to 1.5 eV": 0.59}, "shares_at_the_fermi_level_percent": {"Ir 5d": 26, "Hf 5d": 25, "Al 3p": 11, "Ca 3d": 10, "the rest": 27}, "states_at_the_fermi_level_per_eV_per_atom_of_its_element": {"Ca 3d": 0.22, "Hf 5d": 0.57, "Ir 5d": 0.3, "Al 3p": 0.26}}, "ground_state": {"method": "r²SCAN", "program": "our DFT code", "energy_above_hull_meV_per_atom": 31, "magnetic_order": "none"}, "notes_on_the_results": {"notes": ["Within 1.5 eV of the Fermi level the density of states, per eV and atom and averaged over about 0.1 eV, is highest (0.77) at +0.90 eV. Within 1.5 eV of the Fermi level it is lowest (0.31) at −0.50 eV."]}, "run_times": {"this_property": ["Our DFT code, r²SCAN single point with density of states, 2 runs (5 atoms, 9×9×9 k-mesh, 17×17×17 k-mesh for the density of states): 51 to 53 s each on 4 vCPUs (AMD EPYC).", "Of these, the runs added for the analysis of the shells (methods run: r²SCAN) used 3.4 vCPU-minutes.", "Of these, the runs added for the analysis of the Fermi level (methods run: r²SCAN) used 3.5 vCPU-minutes.", "A calculation may also rest on runs that weren't added for it."]}}